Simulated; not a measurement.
{"material": "amorphous SiO₂/largely crystalline HfO₂ with an oxide layer of 50% Ca and 50% Sn", "family": "dipole layers between amorphous silica and largely crystalline hafnia", "design": {"dopant": "Sn", "codopant": "Ca", "share": 50}, "added_cations_1e14_per_cm2": {"Ca": 3.63, "Sn": 3.63}, "method": "Learned potentials made this structure. NEP89 quenched the two films, and PET-MAD relaxed them, and then, with every mass set to 25 u, melted the middle of the stack at 5000 K, held it at 3200 K for 4.5 ps, cooled it to 1400 K in 9 ps and then to 100 K, and relaxed it. r²SCAN at 500 eV (PAW, Γ point, dipole correction) then relaxed it for up to 12 steps, towards 0.12 eV/Å. Atoms tagged 0 stayed where the potentials put them, and those tagged 2 moved as one body. The undoped stacks' and crystalline oxides' values were calculated beforehand in the DFT code, with the same PAW files. A threshold shift is the vacuum step of a blank, which is the same stack with a layer of HfO₂, less this stack's.", "check_against_measurements": "This method missed its check: for six elements, differences between mean shifts were 0.32 V off, where 0.25 was allowed and predicting no change gives 0.44. That supports a large change's direction, and not its size. The other quantities are unchecked. No measured shift was compared for Ca. No measured shift was compared for Sn.", "limits": "There is no silicon channel, gate metal or fixed charge, and the layer was put at the interface by hand. The potentials have no explicit long-range electrostatics. PET-MAD's energies favour large dipoles more than r²SCAN's do, so it probably exaggerates differences between layers. The slab's free faces can set its gap. The melt's height is fixed by an assumed volume for each oxide, which the added thickness mostly repeats.", "note": "This is one small glass. Its step scatters from glass to glass by 0.6 to 1.2 V, depending on the layer, so only the mean of many is a prediction. A state's shares are as the DFT code divides it among the atoms, and another division would give other shares.", "zero_of_the_shifts": "The blank only adds HfO₂ to HfO₂, which should shift nothing, yet its vacuum step lies 0.26 ± 0.05 V from that of the stack with no layer, for an unknown cause. So the zero of these shifts is unsure by about that much, and those from the blank were mostly more negative than the measured ones.", "threshold_shift_of_all_cells_V": {"mean": -0.522, "standard_error": 0.074, "cells": 123, "mean_from_the_stack_with_no_layer": -0.273}, "r2SCAN": {"vacuum_step_hafnia_less_silica_eV": -2.764, "slab_gap_eV": 2.23, "highest_filled_state_shares": {"O": 0.93, "Si": 0.05, "Hf": 0.0, "Ca": 0.02, "Sn": 0.0}, "lowest_empty_state_shares": {"O": 0.58, "Si": 0.01, "Hf": 0.09, "Ca": 0.02, "Sn": 0.29}, "threshold_shift_V": 1.176, "largest_force_left_eV_per_angstrom": 0.104, "dopants": {"Ca": {"effective_coordination_number": 4.57, "oxygen_bond_angstrom": 2.323, "share_of_its_oxygens_on_Si": 0.39, "share_of_its_oxygens_on_Hf": 0.67}, "Sn": {"effective_coordination_number": 5.06, "oxygen_bond_angstrom": 2.041, "share_of_its_oxygens_on_Si": 0.35, "share_of_its_oxygens_on_Hf": 0.71}}, "Si_O_Si_bridges": 42, "oxygens_on_one_Si": 12, "O_O_bonds": 0}, "structure_from_the_learned_potentials": {"cell_angstrom": [10.5, 10.5, 29.0], "elements": "O Si O O Si O O O O O O O Si Si O O Si Si O O Si O O O O O O Si Si O Si Si O Si Si Si O Si O O O Si Si O O O O O Si Si O O Si Si O O O O O O Si O O O O Si O O O O Si O O O O Hf O O Hf O O O O O O O Hf O O O O O O Hf O O O O Hf O O O Hf Hf O O Hf Hf O O O O O O O O Hf O Hf O Hf Hf O Hf O Hf O Hf O Hf Hf O Hf O O Hf O Hf Hf O O Hf O Hf O O O Ca Sn O Sn O O O Ca Ca O Sn Sn O Ca O O O", "tags": "11101010001001110000010010011111101100010101111100010010000101001011001012222211221111222121212211221211112221111112122212222121211121212221121111111111111111111111", "positions_angstrom": [[4.018, 4.295, 11.04], [4.163, 8.139, 12.102], [0.137, 6.36, 11.195], [10.174, 3.996, 5.256], [5.917, 2.124, 11.694], [6.128, 1.006, 5.733], [5.583, 1.766, 10.138], [4.032, 7.667, 8.357], [0.287, 7.834, 7.571], [8.171, 8.088, 7.921], [6.525, 5.997, 17.941], [9.475, 1.37, 5.647], [5.433, 10.312, 6.628], [3.067, 3.998, 9.56], [9.885, 8.586, 9.911], [9.48, 0.362, 11.897], [9.619, 8.668, 8.321], [2.504, 10.096, 6.889], [2.319, 4.42, 5.634], [2.261, 8.677, 6.087], [0.765, 8.012, 6.027], [6.785, 7.004, 9.948], [1.303, 0.606, 6.516], [10.314, 9.224, 5.416], [8.235, 7.198, 12.03], [5.412, 8.695, 6.31], [7.575, 3.194, 5.557], [4.003, 5.057, 12.474], [7.028, 7.919, 11.262], [2.003, 5.203, 9.814], [6.897, 4.231, 13.26], [8.066, 0.329, 11.16], [10.125, 4.127, 9.851], [4.936, 7.294, 7.053], [2.813, 5.135, 15.326], [0.724, 4.909, 10.75], [6.409, 2.52, 7.86], [6.594, 1.3, 8.921], [6.242, 6.45, 7.5], [2.57, 2.529, 9.806], [8.523, 5.543, 8.479], [0.477, 7.912, 10.911], [10.264, 0.127, 6.3], [8.008, 1.088, 9.692], [1.036, 3.998, 12.001], [5.77, 7.988, 12.307], [5.417, 4.948, 13.342], [7.436, 9.384, 10.792], [9.132, 2.937, 5.964], [0.816, 5.0, 5.888], [6.099, 10.469, 8.111], [1.863, 7.927, 10.094], [6.217, 2.586, 6.235], [9.75, 4.507, 8.353], [3.58, 6.594, 12.183], [9.269, 3.171, 7.568], [0.504, 5.069, 7.486], [4.152, 6.164, 6.176], [0.719, 6.55, 5.323], [4.062, 8.914, 10.66], [3.755, 4.588, 6.407], [3.014, 4.498, 13.751], [2.544, 9.824, 8.481], [3.454, 4.271, 7.97], [3.29, 8.877, 13.24], [7.463, 6.754, 8.493], [4.622, 2.133, 12.666], [6.974, 0.984, 12.179], [3.888, 0.28, 6.487], [4.923, 3.544, 5.908], [3.132, 8.584, 9.361], [9.679, 10.195, 7.763], [9.239, 0.632, 20.086], [2.821, 2.414, 21.724], [0.095, 2.406, 21.919], [4.225, 7.656, 22.214], [2.853, 0.658, 23.675], [8.105, 0.658, 23.676], [0.19, 4.085, 17.502], [0.104, 6.595, 14.244], [0.089, 5.903, 21.924], [8.099, 4.157, 23.69], [3.707, 4.082, 19.839], [6.493, 0.919, 16.356], [4.11, 0.67, 20.016], [1.582, 7.811, 19.367], [9.472, 4.153, 22.215], [2.849, 4.155, 23.685], [0.414, 0.651, 23.734], [1.081, 5.074, 18.919], [2.812, 5.9, 21.727], [6.279, 9.081, 17.3], [8.062, 5.901, 21.729], [8.107, 6.025, 19.578], [8.072, 2.417, 21.729], [0.096, 9.401, 21.916], [4.093, 7.707, 20.138], [1.384, 4.562, 15.908], [1.563, 2.406, 23.307], [8.102, 7.654, 23.68], [8.961, 9.51, 17.744], [5.66, 7.661, 23.744], [5.271, 7.661, 18.425], [10.214, 0.168, 13.778], [6.995, 2.928, 14.265], [9.056, 4.188, 20.112], [4.225, 4.157, 22.214], [6.814, 2.409, 23.312], [5.342, 9.405, 21.923], [9.107, 5.598, 17.835], [6.56, 3.816, 16.624], [0.756, 1.781, 13.731], [9.237, 7.617, 20.07], [6.486, 3.661, 19.341], [1.591, 0.475, 19.425], [0.41, 7.654, 23.739], [5.03, 4.271, 18.046], [5.665, 0.657, 23.737], [9.477, 7.652, 22.212], [5.658, 4.157, 23.743], [8.164, 9.403, 19.587], [4.231, 0.659, 22.211], [2.85, 7.654, 23.682], [6.809, 5.906, 23.315], [5.346, 2.41, 21.922], [8.007, 2.441, 19.652], [5.338, 5.909, 21.928], [2.686, 9.374, 19.676], [2.82, 9.404, 21.726], [2.54, 6.095, 19.624], [7.818, 5.438, 16.332], [1.368, 2.567, 18.022], [1.562, 9.401, 23.307], [9.234, 3.954, 15.834], [8.072, 9.404, 21.727], [2.785, 2.199, 19.447], [0.408, 4.153, 23.741], [9.482, 0.653, 22.209], [6.812, 9.406, 23.309], [4.283, 2.227, 17.911], [9.003, 2.45, 17.87], [1.558, 5.901, 23.311], [3.971, 6.084, 18.174], [5.309, 0.442, 18.079], [2.81, 6.741, 15.203], [0.552, 8.653, 12.377], [6.783, 7.805, 19.706], [0.032, 0.656, 17.813], [1.674, 7.957, 14.056], [8.462, 9.281, 14.169], [7.925, 2.359, 16.019], [7.88, 7.347, 15.702], [6.863, 3.536, 11.798], [9.113, 0.808, 15.542], [0.175, 4.03, 13.962], [2.325, 2.103, 11.909], [6.83, 0.583, 19.298], [7.848, 9.531, 16.076], [8.804, 7.29, 13.852], [0.841, 9.489, 14.952], [4.787, 2.726, 14.819], [7.948, 5.286, 13.968], [3.986, 9.367, 18.1], [4.008, 4.423, 16.161]]}, "structure_after_r2SCAN": {"cell_angstrom": [10.5, 10.5, 29.0], "elements": "O Si O O Si O O O O O O O Si Si O O Si Si O O Si O O O O O O Si Si O Si Si O Si Si Si O Si O O O Si Si O O O O O Si Si O O Si Si O O O O O O Si O O O O Si O O O O Si O O O O Hf O O Hf O O O O O O O Hf O O O O O O Hf O O O O Hf O O O Hf Hf O O Hf Hf O O O O O O O O Hf O Hf O Hf Hf O Hf O Hf O Hf O Hf Hf O Hf O O Hf O Hf Hf O O Hf O Hf O O O Ca Sn O Sn O O O Ca Ca O Sn Sn O Ca O O O", "tags": "11101010001001110000010010011111101100010101111100010010000101001011001012222211221111222121212211221211112221111112122212222121211121212221121111111111111111111111", "positions_angstrom": [[4.097, 4.198, 10.935], [4.269, 8.101, 12.054], [0.246, 6.317, 11.284], [10.174, 3.996, 5.256], [6.003, 2.006, 11.65], [6.128, 1.006, 5.733], [5.555, 1.653, 10.133], [4.032, 7.667, 8.357], [0.287, 7.834, 7.571], [8.171, 8.088, 7.921], [6.918, 5.688, 17.701], [9.475, 1.37, 5.647], [5.433, 10.312, 6.628], [3.083, 3.963, 9.516], [9.953, 8.523, 9.909], [9.586, 0.396, 11.794], [9.619, 8.668, 8.321], [2.504, 10.096, 6.889], [2.319, 4.42, 5.634], [2.261, 8.677, 6.087], [0.765, 8.012, 6.027], [6.727, 7.014, 9.916], [1.303, 0.606, 6.516], [10.314, 9.224, 5.416], [8.252, 6.998, 11.886], [5.412, 8.695, 6.31], [7.575, 3.194, 5.557], [4.172, 4.996, 12.344], [7.098, 7.886, 11.219], [2.047, 5.185, 9.821], [7.036, 4.093, 13.09], [8.152, 0.289, 11.094], [10.12, 4.162, 9.86], [4.936, 7.294, 7.053], [3.128, 4.937, 15.197], [0.777, 4.856, 10.74], [6.409, 2.52, 7.86], [6.594, 1.3, 8.921], [6.242, 6.45, 7.5], [2.567, 2.494, 9.683], [8.523, 5.543, 8.479], [0.564, 7.859, 10.883], [10.264, 0.127, 6.3], [8.02, 1.097, 9.67], [1.135, 3.839, 11.889], [5.872, 8.055, 12.281], [5.62, 4.927, 13.139], [7.618, 9.31, 10.744], [9.132, 2.937, 5.964], [0.816, 5.0, 5.888], [6.099, 10.469, 8.111], [1.933, 7.864, 10.072], [6.217, 2.586, 6.235], [9.75, 4.507, 8.353], [3.756, 6.54, 12.056], [9.269, 3.171, 7.568], [0.504, 5.069, 7.486], [4.152, 6.164, 6.176], [0.719, 6.55, 5.323], [4.075, 8.945, 10.663], [3.755, 4.588, 6.407], [3.161, 4.455, 13.585], [2.544, 9.824, 8.481], [3.454, 4.271, 7.97], [3.419, 8.761, 13.265], [7.463, 6.754, 8.493], [4.742, 2.039, 12.655], [7.034, 0.846, 12.137], [3.888, 0.28, 6.487], [4.923, 3.544, 5.908], [3.163, 8.593, 9.347], [9.679, 10.195, 7.763], [9.647, 0.328, 19.779], [3.23, 2.1, 21.377], [0.504, 2.092, 21.572], [4.634, 7.342, 21.868], [3.262, 0.344, 23.328], [8.513, 0.344, 23.329], [0.49, 3.754, 17.334], [0.384, 6.412, 14.145], [0.498, 5.589, 21.576], [8.508, 3.843, 23.343], [4.122, 3.753, 19.516], [6.803, 0.678, 16.061], [4.478, 0.367, 19.669], [1.985, 7.457, 18.992], [9.88, 3.839, 21.868], [3.258, 3.841, 23.338], [0.823, 0.337, 23.387], [1.491, 4.628, 18.769], [3.221, 5.586, 21.38], [6.595, 8.818, 16.942], [8.471, 5.587, 21.382], [8.516, 5.763, 19.25], [8.48, 2.103, 21.382], [0.504, 9.087, 21.569], [4.502, 7.404, 19.806], [1.722, 4.348, 15.814], [1.971, 2.092, 22.96], [8.51, 7.34, 23.333], [9.329, 9.256, 17.377], [6.069, 7.347, 23.397], [5.662, 7.367, 18.104], [10.518, -0.082, 13.496], [7.151, 2.767, 14.063], [9.463, 3.867, 19.731], [4.634, 3.843, 21.867], [7.222, 2.095, 22.964], [5.75, 9.091, 21.576], [9.517, 5.371, 17.534], [6.948, 3.552, 16.41], [1.155, 1.469, 13.572], [9.662, 7.326, 19.732], [6.844, 3.249, 19.038], [1.98, 0.128, 18.958], [0.819, 7.34, 23.392], [5.421, 3.967, 17.773], [6.074, 0.343, 23.39], [9.886, 7.338, 21.865], [6.066, 3.843, 23.396], [8.62, 9.134, 19.244], [4.639, 0.345, 21.864], [3.258, 7.34, 23.335], [7.218, 5.592, 22.968], [5.755, 2.096, 21.575], [8.416, 2.098, 19.306], [5.747, 5.595, 21.581], [3.042, 9.044, 19.322], [3.228, 9.09, 21.379], [2.939, 5.76, 19.294], [8.183, 5.192, 16.059], [1.73, 2.226, 17.644], [1.97, 9.087, 22.96], [9.566, 3.694, 15.571], [8.48, 9.09, 21.38], [3.128, 1.885, 19.063], [0.816, 3.839, 23.394], [9.89, 0.339, 21.862], [7.22, 9.092, 22.962], [4.615, 1.9, 17.532], [9.392, 2.108, 17.524], [1.966, 5.587, 22.964], [4.372, 5.783, 17.856], [5.671, 0.129, 17.792], [3.092, 6.559, 15.204], [0.677, 8.613, 12.364], [7.208, 7.562, 19.34], [0.567, 0.236, 17.085], [1.896, 7.783, 14.134], [8.774, 9.019, 13.883], [8.235, 2.121, 15.702], [8.212, 7.108, 15.464], [6.949, 3.397, 11.632], [9.387, 0.575, 15.188], [0.607, 3.73, 13.894], [2.566, 2.002, 11.745], [7.228, 0.245, 18.973], [8.16, 9.274, 15.763], [9.099, 7.024, 13.586], [1.06, 9.327, 15.023], [5.066, 2.21, 14.828], [8.181, 5.07, 13.773], [4.354, 9.048, 17.774], [4.358, 4.131, 15.889]]}, "run_times": ["melt and quench of 2 cells with the learned potential PET-MAD, 64 runs (164 atoms): 2,916 to 5,098 s each on 4 vCPUs (AMD EPYC, Intel Xeon).", "r²SCAN relaxation, 128 runs (164 atoms): 119 to 1,020 s each on 16 vCPUs (AMD EPYC, Intel Xeon).", "HSE06 single point, 2 runs (164 atoms): 821 to 843 s each on 16 vCPUs (Intel Xeon)."]}